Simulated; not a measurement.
{"formula": "SmCo4B4", "space_group": "P4_2/n", "property": "vacancy", "of": {"defect": "Co vacancy", "charge": 0}, "method": {"name": "r²SCAN supercell, relaxed in a fixed cell", "program": "our DFT code", "known_error": "In 25 pure metals the vacancy's energy was 0.3 eV from the measured one on average and up to 1.1 eV off; no alloy or metallic compound was checked, and of magnetic compounds only two oxides, whose O vacancies were 0.3 and 0.9 eV too high."}, "notes": ["It is in an antiferromagnetic supercell of 108 atoms that repeats every 9.9 Å.", "The 4f electrons of Sm are held in the core, so their moments are left out, and their number can't change beside a vacancy.", "In the compound the chemical potential of Co is at most its element's, and wherever it is lower, the vacancy costs less by as much.", "The remaining notes are on the crystal's structure and ground state.", "Sm is calculated as trivalent, with its 4f electrons held in the core, so their moment and levels are left out. Its PAW file is pslibrary's, regenerated with an added f projector that was set by agreement with VASP."], "caution": "The crystal's structure or ground state is in some doubt; see the notes after the results.", "values": {"formation_energy_with_its_atom_put_in_its_element_eV": 2.45, "the_same_with_no_atom_moved_eV": 2.71, "element_as": "ferromagnetic fcc Co (space group Fm-3m, lower in r²SCAN than its usual form)", "change_of_net_moment_without_4f_moments_muB": 1.5}, "structure": {"origin_choice": 2, "cell": {"a": 6.981, "c": 3.768}, "sites": [["Sm", "2a", 0.25, 0.25, 0.25], ["Co", "8g", 0.1083, 0.6342, 0.1439], ["B", "8g", 0.0467, 0.9119, 0.1469]], "relaxed_in": "r²SCAN", "starting_structure": "a calculated one from the Materials Project"}, "ground_state": {"method": "r²SCAN", "program": "our DFT code", "energy_above_hull_meV_per_atom": 0, "magnetic_order_without_4f_moments": "antiferromagnetic", "kind_of_order_is_decided_in_this_method": false}, "notes_on_the_results": {"notes": ["A magnetic order or a slight distortion makes its Co atoms unlike, and this is the cheapest that was calculated.", "Relaxing moves the nearest atoms: 4 B by between 0.10 Å inwards and 0.01 Å outwards.", "A learned potential (PET-OMat) gave DFT its first guesses, and found no other low minimum by pushing the atoms around this vacancy. Also relaxed: another Co, 0.01 eV higher (its largest move is Sm's 0.15 Å).", "The remaining notes are on the crystal's structure and ground state.", "One compound that might be among its lowest competing phases, Sm₁₁Co₄₀B₄₀ (from the Materials Project, space group P-42_1c, with 182 atoms in its primitive cell), went uncalculated, so the energy above the hull may be too low.", "Learned potentials relaxed some other structures of this formula and put them higher, and DFT didn't calculate them, so one may still be lower.", "The magnetic order is undecided, since the lowest states are too close to rank with confidence. DFT often gives a metal weak moments, outside its 4f shells, that the real one lacks, so this one's may not be real. In the real crystal, ordered 4f spins can induce such weak moments, and set their order."]}, "run_times": {"this_property": ["The learned potential PET-OMat, relaxations of a supercell with a vacancy (107 atoms, 2 defect positions): 2.3 min on 16 vCPUs (AMD EPYC).", "Our DFT code, r²SCAN relaxation in a fixed cell, 3 runs (16 k-points, spin-polarised): from 6.0 min (108 atoms, 4 steps) to 16 min (107 atoms, 5 steps) on 16 vCPUs, summing to 31 min.", "Our DFT code, r²SCAN single point, 4 runs (spin-polarised): from 23 s (36 atoms, 48 k-points) to 7.1 min (107 atoms, 16 k-points) on 16 vCPUs (AMD EPYC), summing to 19 min.", "Our DFT code, r²SCAN single point, 2 runs (107 atoms, 144 k-points, spin-polarised): 27 to 62 min each on 32 vCPUs (Intel Xeon).", "Together these used 62 vCPU-hours.", "Its runs, timed or not, include those on the perfect crystal, but not any shared ones behind its element's energy."]}}